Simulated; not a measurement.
{"formula": "W3MoTe2Se2S4", "space_group": "P3m1", "property": "orbital make-up of the electronic states", "method": {"name": "r²SCAN+rVV10, with Löwdin's projections of the states", "program": "our DFT code", "known_error": "In our tests on 61 crystals, our DFT code and VASP agreed within 0.05 eV on a centre and 1 point on a share nine times in ten, but another choice of orbitals often changes a share by 10 to 60% of itself, and typically moves a centre by 0.1 eV, or by 0.3 for an early metal's d and 0.7 for a metal's p."}, "notes": ["Our DFT code projects the states on free atoms' orbitals, made orthogonal by Löwdin's method, and our own script averages over energy, so counts and shares are approximate.", "A shell's centre is the mean energy of the middle 80% of its filled states, over all its element's atoms, and its marks are the means around their 10% and 90% points. Its count includes its share of the bonds, so a formally empty shell has one too.", "Energies are from the Fermi level, and states are counted down to −17 eV. A shell may have gaps between its marks, so its centre is a mean and needn't be a level. Weight in a distant band can pull a mark far out, and the centre too.", "Densities of states are of both spins, and are converged to about 5%, except beside narrow peaks and in dips. Those at the Fermi level are averaged over about 0.1 eV, so beside a steep edge they take in its tail.", "The rest of the states lies in shells that aren't named, such as most elements' outer s, or in no orbital, as between the atoms. Most metals' empty p shells aren't projected on, so their neighbours' counts and shares take in part of that weight.", "These states are calculated without spin–orbit coupling, which would split Se 4p, Te 5p and W 5d."], "caution": "The crystal's structure or ground state is in some doubt; see the notes after the results.", "structure": {"cell": {"a": 3.287, "c": 26.198}, "sites": [["W", "1a", 0, 0, 0], ["W", "1a", 0, 0, 0.4906], ["W", "1b", "1/3", "2/3", 0.7336], ["Mo", "1b", "1/3", "2/3", 0.2562], ["Te", "1b", "1/3", "2/3", 0.0728], ["Te", "1b", "1/3", "2/3", 0.9272], ["Se", "1a", 0, 0, 0.6699], ["Se", "1a", 0, 0, 0.7974], ["S", "1a", 0, 0, 0.1981], ["S", "1a", 0, 0, 0.3142], ["S", "1b", "1/3", "2/3", 0.4324], ["S", "1b", "1/3", "2/3", 0.5488]], "relaxed_in": "r²SCAN+rVV10", "starting_structure": "a calculated one from the Alexandria database"}, "values": {"filled_shells": {"W 5d": {"electrons_per_atom": 5.0, "centre_eV": -3.55, "lower_mark_eV": null, "upper_mark_eV": -1.1}, "Mo 4d": {"electrons_per_atom": 5.1, "centre_eV": -4.18, "lower_mark_eV": null, "upper_mark_eV": -1.8}, "Te 5s": {"electrons_per_atom": 1.8, "centre_eV": -11.59, "lower_mark_eV": -13.5, "upper_mark_eV": -5.6}, "Te 5p": {"electrons_per_atom": 4.1, "centre_eV": -3.65, "lower_mark_eV": -6.9, "upper_mark_eV": -0.8}, "Se 4p": {"electrons_per_atom": 4.2, "centre_eV": -4.17, "lower_mark_eV": -6.6, "upper_mark_eV": -2.0}, "S 3p": {"electrons_per_atom": 4.3, "centre_eV": -4.64, "lower_mark_eV": -6.9, "upper_mark_eV": -2.5}}, "states_at_the_fermi_level_per_eV_per_atom": 0.058, "mean_states_per_eV_per_atom_in_ranges_from_the_fermi_level": {"−1.5 to 0 eV": 0.27, "−0.3 to 0 eV": 0.092, "0 to 0.3 eV": 0.039, "0 to 1.5 eV": 0.45}, "shares_at_the_fermi_level_percent": {"Te 5p": 56, "Mo 4d": 29, "W 5d": 6, "S 3p": 4, "the rest": 5}, "states_at_the_fermi_level_per_eV_per_atom_of_its_element": {"W 5d": 0.015, "Mo 4d": 0.2, "Te 5s": 0.0, "Te 5p": 0.2, "Se 4p": 0.0, "S 3p": 0.007}}, "ground_state": {"method": "r²SCAN+rVV10", "program": "our DFT code", "energy_above_hull_meV_per_atom": 95, "magnetic_order": "none"}, "notes_on_the_results": {"notes": ["Part of W 5d lies far down, among the s bands, which pull its lower mark down to −8.6 eV, so that isn't given as a value.", "Part of Mo 4d lies far down, among the s bands, which pull its lower mark down to −9.2 eV, so that isn't given as a value.", "Within 1.5 eV of the Fermi level the density of states, per eV and atom and averaged over about 0.1 eV, is highest (1.05) at +1.25 eV. Within 1.5 eV of the Fermi level it is lowest (0.032) at +0.05 eV.", "The remaining notes are on the crystal's structure and ground state.", "Another structure of this formula, one from the Materials Project in space group P3m1 too but with its atoms arranged differently, lies 35 meV per atom below the crystal.", "The ground state's bands, in r²SCAN+rVV10, touch or overlap only slightly, and that functional can close a real gap.", "Spin–orbit coupling takes the ground state's density of states at the Fermi level from 0.06 to 0.08 per eV per atom."]}, "run_times": {"this_property": ["Our DFT code, r²SCAN+rVV10 single point with density of states (12 atoms, 432 k-points, 1,587-point k-mesh for the density of states): 39 s on 16 vCPUs (AMD EPYC)."]}}